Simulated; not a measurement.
{"formula": "LiEuGaF6", "space_group": "P-31c", "property": "band gap", "method": {"name": "HSE06, without phonons or spin–orbit coupling", "program": "our DFT code", "known_error": "In our tests on three rock-salt chalcogenides of divalent europium, HSE06's gap was 1 to 1.5 eV narrower than the measured one, and we have no test on its other compounds."}, "notes": ["With divalent europium this gap depends on the code: VASP's is usually about 0.3 eV narrower than our DFT code's.", "HSE06 with spin–orbit coupling isn't set up here for magnets.", "The remaining notes are on the crystal's structure and ground state.", "r²SCAN can make the volume of a compound of divalent Eu 5% too small.", "Going by its formulas, the lowest mixture of competing phases holds more trivalent Eu than the crystal does. r²SCAN binds that ion too weakly, and so puts the crystal too low against that mixture, by up to about 30 meV per atom.", "r²SCAN puts europium's filled 4f states too high, so the real gap may be much wider than r²SCAN's.", "r²SCAN can choose the wrong magnetic order, or give one to a crystal that really has none."], "caution": "The crystal's structure or ground state is in some doubt; see the notes after the results.", "structure": {"cell": {"a": 5.144, "c": 10.447}, "sites": [["Li", "2c", "1/3", "2/3", 0.25], ["Eu", "2b", 0, 0, 0], ["Ga", "2d", "2/3", "1/3", 0.25], ["F", "12i", 0.0175, 0.3796, 0.6466]], "relaxed_in": "r²SCAN", "starting_structure": "a guess, made by putting other elements into another crystal's structure, and relaxing or resizing it with learned potentials"}, "values": {"band_gap_eV": 2.6, "gap_type": "direct", "valence_top_at": "Γ", "conduction_bottom_at": "Γ", "least_direct_gap_eV": 2.6, "band_gap_with_spin_orbit_eV": null}, "ground_state": {"method": "r²SCAN", "program": "our DFT code", "energy_above_hull_meV_per_atom": 45, "band_gap_eV": 0.2, "magnetic_order": "ferromagnetic", "kind_of_order_is_decided_in_this_method": false}, "notes_on_the_results": {"notes": ["Both edges belong to the majority spin.", "The valence bands are as high at M, to within 0.01 eV.", "The remaining notes are on the crystal's structure and ground state.", "The magnetic order is undecided, since the lowest states are too close to rank with confidence.", "The gap depends on the order: in r²SCAN and on the same k-points, another state, with opposed spins and no net moment, has a gap that is 0.10 eV wider."]}, "run_times": {"this_property": ["Our DFT code, HSE06 single point (18 atoms, 32 k-points, spin-polarised): 39 s on 16 vCPUs (Intel Xeon)."]}}